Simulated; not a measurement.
{"formula": "CrV2O6", "space_group": "P4_2/mnm", "property": "plasma frequency and Fermi velocity", "method": {"name": "r²SCAN+U (U = 1 eV on Cr and 1 eV on V)", "program": "The DFT code and BoltzTraP2 26.3.1", "known_error": "In our tests on 28 metals, its plasma frequencies missed the measured ones by 13% in the median and were mostly too high, most of all in the magnets Fe and FeSn, at 1.7 and 2.6 times the measured."}, "notes": ["BoltzTraP2 interpolated the bands from 288 irreducible k-points. The sums over the Fermi surface are at 300 K, without spin–orbit coupling. The plasma frequency is Drude's, unscreened. All electrons are taken to have one mean free path λ, which isn't calculated. Correlations that make electrons heavier are left out.", "These figures depend on the U, and this method can leave a real Mott insulator metallic.", "These are the figures of the magnetic order that is given, and can change much with that order.", "The remaining notes are on the crystal's structure and ground state.", "r²SCAN+U can choose the wrong magnetic order, or give one to a crystal that really has none."], "caution": "Some of these results are doubtful; see the notes after them.", "structure": {"cell": {"a": 4.527, "c": 8.586}, "sites": [["Cr", "2a", 0, 0, 0], ["V", "4e", 0, 0, 0.3307], ["O", "4f", 0.308, 0.308, 0], ["O", "8j", 0.3015, 0.3015, 0.3263]], "relaxed_in": "r²SCAN+U (U = 1 eV on Cr and 1 eV on V)", "starting_structure": "a guess, made by putting other elements into another crystal's structure, and relaxing or resizing it with learned potentials"}, "values": {"plasma_frequency_eV": 0.5, "rms_fermi_velocity_1e5_m_per_s": 1.18, "resistivity_times_mean_free_path_1e-16_ohm_m2": 254, "lowest_plasma_frequency_eV": 0.43, "highest_plasma_frequency_eV": 0.61, "resistivity_times_mean_free_path_along_best_axis_1e-16_ohm_m2": 179, "resistivity_times_mean_free_path_along_worst_axis_1e-16_ohm_m2": 321, "spin_polarisation_of_current_percent": 100}, "ground_state": {"method": "r²SCAN+U", "program": "dft", "energy_above_hull_meV_per_atom": 43, "magnetic_order": "ferromagnetic"}, "notes_on_the_results": {"notes": ["The plasma frequency is 0.43 eV in the ab plane and 0.61 along c, with a root mean square of 0.50.", "The resistivity times λ is 321 × 10⁻¹⁶ Ω m² in the ab plane and 179 along c, with a harmonic mean of 254.", "The mean plasma frequency is 0.50 eV for the majority spin and 0.00 eV for the minority spin, which add in squares. In these sums the two spins have 0.07 and 0.00 states per eV and atom. With one relaxation time, the current's spin polarisation is 100%, in favour of the majority spin.", "In this method it has few carriers, whose number rests on a slight overlap of the bands, so these figures are only rough.", "The remaining notes are on the crystal's structure and ground state.", "Another structure of this formula, one built by analogy with a form of CrTa₂O₆, in space group Pc, lies 13 meV per atom below the crystal.", "The crystal comes out as a metal with its U, which suits insulators: a U favours moments, and an order of charges or orbitals that would open a gap can be missed."]}, "run_times": {"this_property": ["r²SCAN+U single point with band energies, 5 runs (18 atoms, 512 k-points, spin-polarised): from 18 s (bands at 54 k-points) to 40 s (bands at 320 k-points) on 16 vCPUs (AMD EPYC), summing to 2.6 min.", "BoltzTraP2, band interpolation and Boltzmann transport, 3 runs (18 atoms, 6 bands): from 3 s (54 irreducible k-points) to 3 s (288 irreducible k-points) on 4 vCPUs (AMD EPYC), summing to 9 s.", "Together these used 42 vCPU-minutes."]}}